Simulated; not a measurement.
{"formula": "La2W3O12", "space_group": "C2/c", "property": "dielectric response", "method": {"name": "r²SCAN perturbation theory, at 0 K", "program": "dft", "known_error": "In our tests against measurements, in r²SCAN, electronic permittivities under 5, in transition metals' compounds, were typically 10% off (4 crystals), and static ones under 20 were 4% off (85, mostly measured at room temperature)."}, "notes": ["The indices and the reflectance, at normal incidence, hold well below the gap and above the vibrations, and the polarisability is by Clausius and Mossotti's relation. A single permittivity is a mean over directions, and the single index and the reflectance follow from the mean electronic permittivity. The principal indices are listed lowest first, and the birefringence is their spread.", "Tensors have x along a and y in the plane of a and b, and a Born tensor is that of the atom at its site's listed position, with a row for each direction of the field. An element's sites are numbered in the structure's order.", "The listed frequencies are harmonic, at Γ and transverse, with each degenerate set given once. Stability away from Γ wasn't calculated.", "The values leave out spin–orbit coupling.", "The remaining notes are on the crystal's structure and ground state.", "In a wide-gap oxide of Ti, V, Nb, Ta, Mo or W, the gap in r²SCAN is typically 0 to 15% below the measured edge of absorption, by our tests."], "structure": {"cell": {"a": 7.902, "b": 11.844, "c": 11.719, "beta": 109.43}, "sites": [["La", "8f", 0.1815, 0.1264, 0.0959], ["W", "4e", 0, 0.882, 0.25], ["W", "8f", 0.1544, 0.3537, 0.5466], ["O", "8f", 0.0122, 0.0404, 0.8853], ["O", "8f", 0.0683, 0.3, 0.9616], ["O", "8f", 0.1178, 0.2127, 0.4265], ["O", "8f", 0.1374, 0.4613, 0.4415], ["O", "8f", 0.191, 0.2042, 0.7804], ["O", "8f", 0.2191, 0.4223, 0.6901]], "relaxed_in": "r²SCAN", "starting_structure": "a calculated one from the Materials Project"}, "values": {"static_permittivity": 11.0, "electronic_permittivity": 3.73, "ionic_permittivity": 7.24, "refractive_index": 1.93, "principal_refractive_indices": [1.91, 1.928, 1.958], "birefringence": 0.048, "reflectance_below_the_gap": 0.101, "electronic_polarisability_Å3_per_formula_unit": 29.4, "static_permittivity_tensor": [[12.0, 0, -0.5], [0, 9.71, 0], [-0.5, 0, 11.2]], "electronic_permittivity_tensor": [[3.79, 0, -0.08], [0, 3.72, 0], [-0.08, 0, 3.7]], "born_charges_e": [{"site": "La", "mean": 4.76, "tensor": [[4.82, 0.3, 0.23], [-0.02, 4.6, 0.34], [-0.21, 0.01, 4.88]]}, {"site": "W1", "mean": 4.43, "tensor": [[3.94, 0, -0.58], [0, 4.62, 0], [0.16, 0, 4.72]]}, {"site": "W2", "mean": 5.01, "tensor": [[5.56, -0.1, -0.43], [-0.13, 4.82, 0.37], [-0.22, 0.86, 4.66]]}, {"site": "O1", "mean": -2.1, "tensor": [[-1.22, -0.59, 0.47], [-0.6, -2.08, 0.88], [0.42, 0.87, -2.98]]}, {"site": "O2", "mean": -2.33, "tensor": [[-4.04, 0.69, 0.02], [0.56, -1.8, 0.31], [-0.03, 0.27, -1.15]]}, {"site": "O3", "mean": -2.1, "tensor": [[-3.2, 0.66, -0.2], [0.65, -1.94, -0.66], [0.03, -0.9, -1.16]]}, {"site": "O4", "mean": -1.69, "tensor": [[-1.01, -0.43, 0.39], [-0.64, -2.63, 1.24], [0.4, 1.12, -1.43]]}, {"site": "O5", "mean": -1.7, "tensor": [[-1.9, -1.22, -0.38], [-1.14, -2.0, -0.52], [-0.44, -0.5, -1.22]]}, {"site": "O6", "mean": -2.07, "tensor": [[-0.97, -0.21, 0.18], [-0.1, -1.28, -0.91], [-0.03, -0.73, -3.96]]}], "infrared_active_frequencies_cm-1": [37, 48, 70, 74, 88, 89, 112, 120, 129, 143, 147, 150, 157, 176, 181, 197, 198, 223, 228, 247, 254, 289, 291, 316, 318, 339, 342, 351, 365, 366, 376, 393, 402, 417, 438, 459, 635, 637, 724, 742, 747, 790, 820, 866, 875, 935, 936, 959], "permittivity_that_each_adds": [0.0, 0.03, 0.02, 0.06, 0.07, 0.09, 0.14, 0.08, 0.14, 1.42, 1.51, 0.51, 0.03, 0.02, 0.04, 0.15, 0.16, 0.02, 0.03, 0.17, 0.02, 0.22, 0.21, 0.24, 0.01, 0.06, 0.0, 0.02, 0.12, 0.0, 0.03, 0.11, 0.04, 0.0, 0.08, 0.1, 0.0, 0.55, 0.12, 0.04, 0.18, 0.13, 0.16, 0.07, 0.0, 0.0, 0.04, 0.01], "other_optical_frequencies_cm-1": [60, 64, 66, 76, 95, 98, 103, 120, 121, 123, 130, 148, 149, 156, 159, 166, 168, 193, 193, 210, 228, 231, 241, 242, 265, 276, 318, 332, 337, 342, 349, 363, 375, 385, 386, 387, 392, 540, 542, 704, 705, 730, 741, 786, 806, 821, 845, 907, 936, 939, 960], "highest_polar_longitudinal_frequency_cm-1": 975}, "measured": ["Measured: highest zone-centre phonon 950 cm⁻¹ (alpha, modulated scheelite-type, powder, 300 K, Raman scattering)."], "ground_state": {"method": "r²SCAN", "program": "dft", "energy_above_hull_meV_per_atom": 0, "magnetic_order": "none"}, "notes_on_the_results": {"notes": ["Of the 7.24 that the ions add to the mean permittivity, 1.51 comes from the vibration at 147 cm⁻¹ (kinetic energy 47% La, 35% O and 18% W) and 1.42 from that at 143 cm⁻¹ (62% La, 22% O and 16% W). The lowest vibration that adds 0.1 or more is at 112 cm⁻¹ (58% La, 25% O and 17% W), and adds 0.14. The polar vibrations' mean frequency, weighted by what each adds and taken over inverse squares, is 171 cm⁻¹. That leaves out those under 74 cm⁻¹, which together add only 0.05.", "The lowest optical vibration's kinetic energy is 51% W, 31% La and 18% O, and the highest one's 99% O.", "The structure's symmetry forbids piezoelectricity."]}, "run_times": {"this_property": ["r²SCAN DFPT Γ-point phonons, permittivity and Born charges with their ground state (34 atoms, 18 k-points): 16 min on 16 vCPUs (AMD EPYC)."]}}